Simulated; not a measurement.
{"formula": "Ag2CuCdBr6", "space_group": "P1", "property": "band gap", "method": {"name": "HSE06, without phonons or spin–orbit coupling", "program": "dft", "known_error": "In our tests on 44 magnetic insulators of 3d metals, HSE06 missed the measured gap, mostly an edge of absorption, by 0.7 eV on average, and was usually too wide."}, "notes": ["Whether the gap is direct is judged in the zone of the magnetic cell, which is twice as large as the crystal's primitive cell and folds its bands.", "The remaining notes are on the crystal's structure and ground state.", "r²SCAN binds monovalent Cu in halides too weakly against divalent Cu and the metal, by 0.3 to 0.5 eV for each Cu atom in our tests against measurement. So it makes the real CuCl, CuBr and CuI unstable, and halides with less Cu too stable.", "r²SCAN+rVV10 can choose the wrong magnetic order, or give one to a crystal that really has none."], "structure": {"cell": {"a": 6.818, "b": 6.844, "c": 7.183, "alpha": 62.46, "beta": 89.92, "gamma": 63.72}, "sites": [["Ag", "1a", 0, 0, 0], ["Ag", "1a", 0.4813, 0.0255, 0.5002], ["Cu", "1a", 0.191, 0.5962, 0.5993], ["Cd", "1a", 0.6868, 0.6024, 0.1007], ["Br", "1a", 0.0865, 0.4833, 0.348], ["Br", "1a", 0.2856, 0.746, 0.8204], ["Br", "1a", 0.4131, 0.7541, 0.3523], ["Br", "1a", 0.5828, 0.0891, 0.8421], ["Br", "1a", 0.7973, 0.118, 0.3197], ["Br", "1a", 0.949, 0.4713, 0.8221]], "relaxed_in": "r²SCAN+rVV10", "starting_structure": "a calculated one from the Alexandria database"}, "values": {"band_gap_eV": 1.18, "gap_type": "indirect", "least_direct_gap_eV": 1.3, "sizes_of_the_largest_moments_within_atomic_spheres_μB": {"Cu": 0.56}}, "ground_state": {"method": "r²SCAN+rVV10", "program": "dft", "energy_above_hull_meV_per_atom": 59, "band_gap_eV": 0.29, "magnetic_order": "antiferromagnetic"}, "run_times": {"this_property": ["HSE06 single point with band energies, 2 runs (20 atoms, 18 k-points, spin-polarised): 50 s (bands at 7 k-points) and 60 s (bands at 10 k-points) on 32 vCPUs (AMD EPYC)."]}}